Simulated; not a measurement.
{"formula": "CaLa2H8", "space_group": "Immm", "property": "refractive index and optical absorption", "method": {"name": "r²SCAN by independent particles, moved to HSE06's gap, without excitons, local fields, phonons or spin–orbit coupling", "program": "dft", "known_error": "In our tests on 54 crystals with direct gaps over 1.2 eV, it missed the refractive index measured below the gap by 3% on average, while Abbe numbers were about a quarter too high, and absorption near the edge was often only half the measured."}, "notes": ["r²SCAN misplaces the f levels of La, so the transitions from or to them are unreliable.", "The onsets share the error of HSE06's gap. In our tests on 150 semiconductors to which it gave 1 to 4 eV, HSE06 missed the measured gap by 0.3 eV on average, and was up to about 1 eV too narrow in ionic ones.", "Coordinates of k are in the reciprocal axes of the conventional cell.", "The remaining notes are on the crystal's structure and ground state.", "The gap in r²SCAN is typically 20 to 30% too narrow, by our tests."], "caution": "Some of these results are doubtful; see the notes after them.", "values": {"refractive_index_at_long_wavelengths": 2.4, "electronic_permittivity": 5.78, "refractive_index_at_589_nm": 2.61, "refractive_index_at_589_nm_by_polarisation": {"along a": 2.73, "along b": 2.56, "along c": 2.55}, "birefringence_at_long_wavelengths": 0.115, "birefringence_at_589_nm": 0.184, "abbe_number": null, "onset_of_direct_absorption_at_1_per_μm_eV": 2.84, "onset_above_band_gap_eV": 0.82, "onset_of_direct_absorption_at_10_per_μm_eV": 3.07, "direct_absorption_at_589_nm_per_μm": 0, "efficiency_of_an_ideal_solar_cell_0.5_μm_thick_by_direct_absorption_percent": 4.2}, "structure": {"cell": {"a": 4.007, "b": 5.33, "c": 11.939}, "sites": [["Ca", "2a", 0, 0, 0], ["La", "4i", 0, 0, 0.324], ["H", "4h", 0, 0.2335, 0.5], ["H", "4j", 0.5, 0, 0.1905], ["H", "8l", 0, 0.2639, 0.1486]], "relaxed_in": "r²SCAN", "starting_structure": "a calculated one from the Alexandria database"}, "ground_state": {"method": "r²SCAN", "program": "dft", "energy_above_hull_meV_per_atom": 6, "magnetic_order": "none"}, "notes_on_the_results": {"notes": ["Every transition is moved up by 0.33 eV, which makes the least direct gap 2.84 eV, as in HSE06. The band gap in HSE06 is 2.02 eV, and without phonons nothing is absorbed between the two.", "The transition across r²SCAN's least direct gap, at a point near k = (0, 0.28, 1), is allowed: its Kane energy 2|p|²/m is 3.30 eV, as a mean over polarisations (9.9 along a, 0.00 along b and 0.00 along c).", "Some polarisation reaches 1 per μm at 2.84 eV, and at 3.14 eV all of them do, a spread of 0.30 eV. By axis, it is first reached at 2.84 eV along a, 3.14 eV along b and 3.03 eV along c.", "Up to 10 eV, the mean ε₂, smoothed by 0.1 eV, has peaks of 8.1 at 4.0 eV, 6.8 at 5.6 eV and 4.3 at 8.8 eV.", "The mean index rises by 0.2210 from 656 to 486 nm, for an Abbe number of 7.3, which doesn't count, since with phonons the crystal would absorb some of that light across its indirect gap.", "Sunlight (AM1.5G) offers 14.1 mA/cm² above the band gap of 2.02 eV, of which a film 500 nm thick on a mirror, with no reflection at its front, absorbs 2.8 by direct transitions. With only the radiative loss of a perfect absorber with that gap, a film's efficiency would be 4.2%. With so indirect a gap a real film also absorbs with a phonon's help, as silicon does, and could be far more efficient."]}, "run_times": {"this_property": ["HSE06 single point with band energies (11 atoms, 72 k-points, bands at 5 k-points): 17 s on 16 vCPUs (Intel Xeon).", "r²SCAN single point with independent-particle optics (11 atoms, 144 k-points, 79 bands, k·p interpolation between the k-points): 41 s on 4 vCPUs (AMD EPYC).", "r²SCAN single point with independent-particle optics (11 atoms, 144 k-points, 1 k-point for the optics, 46 empty bands): 6 s on 4 vCPUs (AMD EPYC).", "Together these used 7.7 vCPU-minutes."]}}